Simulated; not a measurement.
{"property": "core-level binding energies and their shifts (XPS)", "surface": "dried amorphous SiO₂, with strained, exposed Si and 1.4 free OH per nm²", "species": "pyridine (pyridine), adsorbed whole. Its N is bonded to 1 Si of the surface.", "structure_from": "r²SCAN+rVV10 in our DFT code relaxed it, after a search with a learned potential. It's the lowest structure found in which the adsorbate stays whole, and its reactions, which may lead lower, weren't searched for.", "series": ["Core levels after adsorption of aromatic rings on dried amorphous SiO₂, with strained, exposed Si and 1.4 free OH per nm², changing the ring", "Core levels after adsorption of pyridine on amorphous SiO₂, changing how the surface is ended"], "slab": "The slab was cut from a glass that the learned potential PET-MAD-S 1.6 quenched from the melt, and that r²SCAN+rVV10 relaxed to zero stress. Its lower part is held, and the cut bonds there are capped with H or OH. That potential chose which silanols to condense, and annealed the top, and r²SCAN+rVV10 then chose among several forms. Here its cell has 58 O, 29 Si, 13 H, 5 C and N in all, on 1.45 nm², which makes 0.69 of the added species per nm². This is one patch of 1.5 nm² of one glass, whose sites differ from each other and from other patches'. It has strained small rings, and hollows about 5 Å deep. Its two silanols are a vicinal pair, with no hydrogen bond. One top Si is strongly flattened, and may be unusually reactive. The clean face is metastable, as a rearranged form of a slab of 95 atoms lies about 2.4 eV lower in r²SCAN+rVV10.", "definition": "A binding energy is the energy that takes one electron out of that atom's core shell, with the other electrons relaxed and the nuclei held, as in the main line of an X-ray photoelectron spectrum (XPS). It counts from the clean face's vacuum level, with the substrate's own lines held where they are on the clean face, as spectra are aligned in practice. A measured spectrum counts from the sample's Fermi level, and so lies several eV lower, so it's the distances between the lines here, the substrate's included, that compare with one. A shift is this line less the other, so that a positive one is a higher binding energy. Its initial-state part is the change in the depth of the shell's Kohn–Sham level without a hole, and its final-state part is the rest, which is negative where the hole is better screened. Satellites, multiplets and vibrations are left out.", "method": "Plane-wave PAW DFT in VASP 6.6.1, in r²SCAN, HSE06 and PBEsol, all on that one structure, with a cutoff of 450 eV, real-space projectors, Gaussian smearing of 0.05 eV, the Γ point, and the Coulomb kernel cut off across the vacuum. The PAW files are O, Si_GW, H, C and N_GW. Each energy is the difference of two self-consistent total energies, with and without the hole (ΔSCF). The hole is spherical and has no spin, and the rest of the core is frozen. The runs have no spin. The electron leaves the slab. Our own classical correction turns the thin slab, with a hole in every cell, into a thick solid with one hole. It treats the hole as a charge in a layered dielectric (after Komsa and Pasquarello, Phys. Rev. Lett. 110, 095505, 2013), whose permittivity is the slab's own answer to a field in r²SCAN. With a hole the bands' fillings are held, with few or no empty bands, so VASP's warnings of too few bands and of their order are expected. The energy is minimised until a step gains under 3 meV, or for at most 16 steps (twice, if those still gain over 30), in PBEsol from the ground state's orbitals, and then in each other functional from the last one's. That aims at the state which grows out of the ground state, though where the hole pulls an empty level down, electrons can drift into it. Charges are Bader's, from critic2, and count the hole's own. They're only a rough guide to a shift, since a hole makes its atom's basin swell, and the border between two atoms of one element moves easily. So a species' gain of Bader electrons overstates what the hole draws from the slab, most of all where its atom is bonded to the surface. A bond here is a distance within about 0.4 Å of the sum of two covalent radii.", "scale": "The calculation gives only differences, so each functional is made to match one measured line of each element, which no shift depends on: N 1s at 405.52 eV in NH3 gas (as given by Jana and Herbert, 2023); C 1s at 290.84 eV in CH4 gas (as given by Wang and Chong, 2025); Si 2p3/2 at 107.1 eV in SiH4 gas (our estimate from the 107.3 eV that Ozaki et al., 2016 give for Si 2p, which we take for the doublet's centre); O 1s at 539.9 eV in H2O gas (as given by Ozaki et al., 2016).", "known_errors": "Our lab check was on OH, water and small molecules on oxides, half of them on TiO₂. r²SCAN missed 14 measured shifts between two lines of one element in one sample by 0.30 eV on average, or 11% of their mean size (HSE06 by 0.31 eV and PBEsol by 0.29 eV), and by 1.1 at most, and had the right sign in 14 of the 14 of 0.2 eV or more. It missed 4 distances between lines of unlike elements by 0.34 eV on average, or 0.16% (HSE06 by 0.26 eV and PBEsol by 0.53 eV), and by 0.5 at most. That met our own marks. It had no case like this one, with such a species on this sort of substrate, so these values' errors may be larger. On the molecules by which we chose the PAW files, r²SCAN's shifts differed on average from those of all-electron PySCF, whose whole core relaxes, by 0.04 eV for N (1%; 8 molecules; 0.02 eV in the final-state part alone), 0.05 eV for C (1%; 10 molecules; 0.03 eV in the final-state part alone), 0.18 eV for Si (7%; 6 molecules; 0.11 eV in the final-state part alone) and 0.03 eV for O (2%; 8 molecules; 0.05 eV in the final-state part alone). In tests on a few insulators and semiconductors, a line moved by 0.03 eV on average and 0.16 at most with the holes twice as far apart, at the same coverage (21 holes, in PBEsol); by 0.03 eV on average and 0.10 at most with a thicker slab (9 holes, in PBEsol); by 0.01 eV on average and 0.08 at most with a finer k-mesh (15 holes, in PBEsol); by 0.03 eV on average and 0.13 at most with a cutoff of 600 eV and exact projectors (9 holes, in r²SCAN). Between our thin slabs of one compound, the distance of the substrate's own lines from each other varies by up to about 0.4 eV (0.7 in SrTiO₃). No shift of a surface species from a free molecule was checked against measurements, and such a one also has the error of the face's vacuum level. The lines are for this coverage, and include the field of the species in the other cells. In three PBEsol tests outside metals, a quarter of the coverage moved a line by 0.14 to 0.37 eV, or 14 to 27% of the species' change to the vacuum level. A line also depends on its structure: bonds 0.02 Å shorter moved one molecule's Hf 4f by 0.22 eV.", "substrate": {"about": "Its own lines are of a hole on one atom near the clean slab's middle, which is only 5 Å under its outermost atoms, moved by their initial-state shifts to the mean of that element's atoms there.", "binding_energy_eV": {"Si 2p3/2": {"r²SCAN": 108.81, "HSE06": 108.85, "PBEsol": 108.57}, "O 1s": {"r²SCAN": 538.17, "HSE06": 538.16, "PBEsol": 538.18}}, "standard_deviation_of_those_atoms'_levels_in_r²SCAN_eV": {"Si": 0.18, "O": 0.16}, "electronic_permittivity_in_the_slab's_middle_in_r²SCAN": 2.3, "change_of_the_vacuum_level_from_the_clean_face's_in_r²SCAN_eV": -1.41}, "lines": [{"line": "N 1s", "atom": "N1", "which_is": "N in pyridine, bonded to 2 C, and to Si of the surface", "atoms_like_it_with_itself": 1, "bond_lengths_ang": {"C": [1.34, 1.34], "surface Si": [1.89]}, "height_over_the_clean_face's_outermost_heavy_atom_ang": 0.2, "binding_energy_eV": {"r²SCAN": 407.01, "HSE06": 407.09, "PBEsol": 407.06}, "shifts": [{"from": "free pyridine's N bonded to 2 C", "eV": {"r²SCAN": 2.43, "HSE06": 2.47, "PBEsol": 2.37}, "initial-state_part_in_r²SCAN_eV": 3.37, "final-state_part_in_r²SCAN_eV": -0.94}], "in_r²SCAN": {"bader_charge_without_and_with_the_hole_e": [-1.5, -1.29], "species'_gain_of_bader_electrons_with_the_hole": 0.12, "correction_for_the_hole's_images_already_included_eV": 2.42}}, {"line": "C 1s", "atom": "C2", "which_is": "C in pyridine, bonded to H, N and C", "atoms_like_it_with_itself": 2, "bond_lengths_ang": {"H": [1.08], "N": [1.34], "C": [1.38]}, "height_over_the_clean_face's_outermost_heavy_atom_ang": 0.7, "doubt": "Its energy was slow to settle, probably as electrons drifted into a level that the hole pulls down. So every functional's value may include some or all of that transfer, and a measured line may be split, or lie higher. ", "binding_energy_eV": {"r²SCAN": 292.7, "HSE06": 292.83, "PBEsol": 292.66}, "shifts": [{"from": "free pyridine's C bonded to H, N and C", "eV": {"r²SCAN": 1.36, "HSE06": 1.44, "PBEsol": 1.26}, "initial-state_part_in_r²SCAN_eV": 2.25, "final-state_part_in_r²SCAN_eV": -0.89}], "in_r²SCAN": {"bader_charge_without_and_with_the_hole_e": [0.41, -0.67], "species'_gain_of_bader_electrons_with_the_hole": 0.15, "correction_for_the_hole's_images_already_included_eV": 2.43}}, {"line": "C 1s", "atom": "C3", "which_is": "C in pyridine, bonded to H and 2 C", "atoms_like_it_with_itself": 3, "bond_lengths_ang": {"H": [1.08], "C": [1.38, 1.39]}, "height_over_the_clean_face's_outermost_heavy_atom_ang": 2.0, "doubt": "Its energy was slow to settle, probably as electrons drifted into a level that the hole pulls down. So every functional's value may include some or all of that transfer, and a measured line may be split, or lie higher. ", "binding_energy_eV": {"r²SCAN": 291.99, "HSE06": 292.07, "PBEsol": 292.0}, "shifts": [{"from": "free pyridine's C bonded to H and 2 C (the one at 290.70 eV in r²SCAN, 1.39 and 1.39 Å from its heavy neighbours)", "eV": {"r²SCAN": 1.29, "HSE06": 1.33, "PBEsol": 1.19}, "initial-state_part_in_r²SCAN_eV": 2.01, "final-state_part_in_r²SCAN_eV": -0.72}], "in_r²SCAN": {"bader_charge_without_and_with_the_hole_e": [0.04, -1.24], "species'_gain_of_bader_electrons_with_the_hole": 0.13, "range_of_the_like_atoms'_initial-state_shifts_from_this_one_eV": [-0.02, 0.34], "correction_for_the_hole's_images_already_included_eV": 2.48}}, {"line": "Si 2p3/2", "atom": "Si4", "which_is": "surface Si bonded to 4 O, and to N of the species", "atoms_like_it_with_itself": 1, "bond_lengths_ang": {"O": [1.7, 1.72, 1.74, 1.74], "species N": [1.89]}, "height_over_the_clean_face's_outermost_heavy_atom_ang": -1.5, "binding_energy_eV": {"r²SCAN": 109.1, "HSE06": 109.18, "PBEsol": 108.84}, "shifts": [{"from": "the substrate's own line", "eV": {"r²SCAN": 0.28, "HSE06": 0.32, "PBEsol": 0.27}, "initial-state_part_in_r²SCAN_eV": 0.63, "final-state_part_in_r²SCAN_eV": -0.35}], "in_r²SCAN": {"bader_charge_without_and_with_the_hole_e": [3.21, 3.3], "correction_for_the_hole's_images_already_included_eV": 2.23}}], "agreement_of_the_functionals": {"shifts_whose_sign_they_agree_on": 4, "shifts_whose_sign_they_disagree_on": 0, "their_mean_span": "0.12 eV, or 9% of the shifts' mean size"}, "clean_face's_top_atoms'_binding_energies_in_r²SCAN_eV": ["Si bonded to 4 O, 1.1 Å deep: 109.34"], "structure": {"about": "In Å, with z along the outward normal. The atoms with lines are numbered, and the rest of the species and the slab's nearest atoms follow.", "cell_ang": [[12.048, 0.0, 0.0], [-0.184, 12.041, 0.0], [0.0, 0.0, 24.0]], "atoms": ["N1 0.00 0.00 0.00", "C2 0.61 1.08 0.52", "C3 0.72 -1.33 1.83", "Si4 -0.83 0.13 -1.69", "C 1.36 -0.22 2.38", "C 0.05 -1.19 0.63", "C 1.31 0.99 1.71", "H 1.91 -0.32 3.31", "H 0.74 -2.29 2.32", "H -0.45 -2.01 0.13", "H 0.52 1.99 -0.04", "H 1.80 1.87 2.10", "O 0.20 1.11 -2.62", "O -1.56 1.60 -1.18", "O 0.10 -1.27 -2.18", "O -2.34 -0.71 -1.53", "O -2.16 0.59 -4.05", "Si -2.91 2.39 -1.48", "O 1.81 4.80 -0.18", "Si 0.25 1.84 -4.04", "Si -3.94 -0.34 -1.74", "Si 1.29 -1.73 -3.17", "O -1.98 -2.04 -3.98", "O -4.09 1.22 -1.19", "Si -2.94 -0.80 -4.36"]}, "run_times": ["the ground state of a slab in VASP, in PBEsol and then r²SCAN and then HSE06, with its answer to a field (106 atoms): 1,053 s on 16 vCPUs (AMD EPYC).", "a core hole of a slab in VASP, in PBEsol and then r²SCAN and then HSE06, 4 runs (106 atoms): 524 to 697 s each on 16 vCPUs (AMD EPYC)."]}